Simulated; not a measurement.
{"formula": "Sc4Nb2Sn3C3", "space_group": "C2/c", "property": "orbital make-up of the electronic states", "method": {"name": "r²SCAN, with Löwdin's projections of the states", "program": "our DFT code", "known_error": "In our tests on 61 crystals, our DFT code and VASP agreed within 0.05 eV on a centre and 1 point on a share nine times in ten, but another choice of orbitals often changes a share by 10 to 60% of itself, and typically moves a centre by 0.1 eV, or by 0.3 for an early metal's d and 0.7 for a metal's p."}, "notes": ["Our DFT code projects the states on free atoms' orbitals, made orthogonal by Löwdin's method, and our own script averages over energy, so counts and shares are approximate.", "A shell's centre is the mean energy of the middle 80% of its filled states, over all its element's atoms, and its marks are the means around their 10% and 90% points. Its count includes its share of the bonds, so a formally empty shell has one too.", "Energies are from the Fermi level, and states are counted down to −17 eV. A shell may have gaps between its marks, so its centre is a mean and needn't be a level. Weight in a distant band can pull a mark far out, and the centre too.", "Densities of states are of both spins, and are converged to about 5%, except beside narrow peaks and in dips. Those at the Fermi level are averaged over about 0.1 eV, so beside a steep edge they take in its tail.", "The rest of the states lies in shells that aren't named, such as most elements' outer s, or in no orbital, as between the atoms. Most metals' empty p shells aren't projected on, so their neighbours' counts and shares take in part of that weight.", "The d shell of Sc is wide enough to take in part of the neighbours' states, so its weight in the filled states and at the Fermi level can be too high.", "These states are calculated without spin–orbit coupling, which would split Sn 5p."], "structure": {"cell": {"a": 9.946, "b": 5.759, "c": 14.757, "beta": 103.16}, "sites": [["Sc", "8f", 0.1122, 0.0754, 0.0856], ["Sc", "8f", 0.2174, 0.0877, 0.4143], ["Nb", "8f", 0.0608, 0.4135, 0.9239], ["Sn", "4e", 0, 0.8966, 0.25], ["Sn", "8f", 0.1567, 0.4268, 0.2484], ["C", "4c", 0.25, 0.25, 0], ["C", "8f", 0.0792, 0.262, 0.4999]], "relaxed_in": "r²SCAN", "starting_structure": "a calculated one from the Open Quantum Materials Database"}, "values": {"filled_shells": {"Sc 3d": {"electrons_per_atom": 1.8, "centre_eV": -2.38, "lower_mark_eV": null, "upper_mark_eV": -0.4}, "Nb 4d": {"electrons_per_atom": 4.1, "centre_eV": -2.91, "lower_mark_eV": null, "upper_mark_eV": -0.6}, "Sn 5s": {"electrons_per_atom": 1.5, "centre_eV": -7.44, "lower_mark_eV": -9.9, "upper_mark_eV": -3.2}, "Sn 5p": {"electrons_per_atom": 2.8, "centre_eV": -2.91, "lower_mark_eV": null, "upper_mark_eV": -1.2}, "C 2p": {"electrons_per_atom": 3.3, "centre_eV": -3.18, "lower_mark_eV": -4.5, "upper_mark_eV": -2.0}}, "states_at_the_fermi_level_per_eV_per_atom": 0.37, "mean_states_per_eV_per_atom_in_ranges_from_the_fermi_level": {"−1.5 to 0 eV": 0.34, "−0.3 to 0 eV": 0.37, "0 to 0.3 eV": 0.34, "0 to 1.5 eV": 0.45}, "shares_at_the_fermi_level_percent": {"Sc 3d": 38, "Nb 4d": 34, "Sn 5p": 15, "C 2p": 6, "Sn 5s": 2, "the rest": 4}, "states_at_the_fermi_level_per_eV_per_atom_of_its_element": {"Sc 3d": 0.43, "Nb 4d": 0.77, "Sn 5s": 0.026, "Sn 5p": 0.23, "C 2p": 0.095}}, "ground_state": {"method": "r²SCAN", "program": "our DFT code", "energy_above_hull_meV_per_atom": 0, "magnetic_order": "none"}, "notes_on_the_results": {"notes": ["Part of Sc 3d lies far down, among the s bands, which pull its lower mark down to −7.3 eV, so that isn't given as a value.", "Part of Nb 4d lies far down, among the s bands, which pull its lower mark down to −7.4 eV, so that isn't given as a value.", "Part of Sn 5p lies far down, among the s bands, which pull its lower mark down to −7.0 eV, so that isn't given as a value.", "Within 1.5 eV of the Fermi level the density of states, per eV and atom and averaged over about 0.1 eV, is highest (0.69) at +1.45 eV. Within 1.5 eV of the Fermi level it is lowest (0.20) at −1.25 eV."]}, "run_times": {"this_property": ["Our DFT code, r²SCAN single point with density of states (24 atoms, 7×7×7 k-mesh, 14×14×14 k-mesh for the density of states): 4.3 min on 16 vCPUs (AMD EPYC)."]}}